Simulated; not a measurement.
{"formula": "Cr2WF8", "space_group": "P-1", "property": "magnetic ordering temperature, exchange couplings and magnons", "method": {"name": "r²SCAN+U (U = 1 eV on Cr and 3 eV on W) fit to collinear orders' energies, with a classical Monte Carlo", "program": "The DFT code and UppASD 6.0.2", "known_error": "On oxides and fluorides with a U it was mostly too low, and came within a quarter of the measured ordering temperature for 7 of 9 in our first test but only 1 of 11 in a second, where it gave 0.1 to 2 times the measured one, and it was far too high for a ferromagnetic iodide."}, "notes": ["The couplings are from the energies of collinear orders, with the relaxed crystal held. 14 runs were made, in cells of up to 22 atoms. The k-meshes have 32 to 72 points.", "The magnons are from linear spin-wave theory without anisotropy.", "The Curie–Weiss temperature is much rougher than an ordering temperature, and can have the wrong sign where couplings compete.", "A coupling's neighbours are the number of such pairs that an atom of its first site has, on average.", "With a U the couplings and magnons may still be too strong. Classical spins order too low, which can hide that in the temperature.", "The values leave out spin–orbit coupling.", "The remaining notes are on the crystal's structure and ground state.", "The gap in r²SCAN+U may be too narrow, but a U on Mo or W can also open a gap in a crystal that is really a metal.", "The magnetic orders were compared without spin–orbit coupling, which is strong on W, and can change which is lowest.", "r²SCAN+U can choose the wrong magnetic order, or give one to a crystal that really has none."], "caution": "The crystal's structure or ground state is in some doubt; see the notes after the results.", "structure": {"cell": {"a": 4.01, "b": 5.866, "c": 6.536, "alpha": 68.66, "beta": 87.91, "gamma": 88.51}, "sites": [["Cr", "2i", 0.2386, 0.3516, 0.3919], ["W", "1a", 0, 0, 0], ["F", "2i", 0.2319, 0.1049, 0.6984], ["F", "2i", 0.2438, 0.6898, 0.1423], ["F", "2i", 0.2618, 0.6368, 0.6028], ["F", "2i", 0.2535, 0.1806, 0.1366]], "relaxed_in": "r²SCAN+U (U = 1 eV on Cr and 3 eV on W)", "starting_structure": "a calculated one from the Alexandria database"}, "values": {"neel_temperature_K": 70, "mean_field_temperature_K": 107, "curie_weiss_temperature_K": -97, "model_keeps_the_order": true, "magnon_bandwidth_meV": 23, "fastest_magnon_speed_km_per_s": 5.4, "slowest_magnon_speed_km_per_s": 3.4, "mean_spins_with_what_they_induce_μB": {"Cr": 4.0, "W": 2.0}, "chief_couplings": [{"pair": "Cr–Cr", "distance_Å": 3.18, "neighbours": 1, "spins": "opposed", "J_meV": -9.5}, {"pair": "Cr–Cr", "distance_Å": 3.41, "neighbours": 1, "spins": "parallel", "J_meV": 1.2}, {"pair": "Cr–Cr", "distance_Å": 4.01, "neighbours": 2, "spins": "opposed", "J_meV": -4.5}, {"pair": "Cr–W", "distance_Å": 3.85, "neighbours": 1, "spins": "opposed", "J_meV": -6.0}, {"pair": "Cr–W", "distance_Å": 3.85, "neighbours": 1, "spins": "parallel", "J_meV": -0.36}, {"pair": "Cr–W", "distance_Å": 3.98, "neighbours": 1, "spins": "opposed", "J_meV": -4.0}, {"pair": "W–W", "distance_Å": 4.01, "neighbours": 2, "spins": "opposed", "J_meV": -2.1}]}, "ground_state": {"method": "r²SCAN+U", "program": "dft", "energy_above_hull_meV_per_atom": 191, "magnetic_order": "antiferromagnetic"}, "notes_on_the_results": {"notes": ["They are fitted to E = −Σ J e·e over pairs of unit vectors, so a positive J favours parallel spins. There are 7 couplings, out to 4.0 Å, which take in those of longer bonds. The fit misses the energies by 0.05 meV per spin, where those energies span 27 meV per spin.", "All of one atom's couplings add up to: Cr +29.4, W +23.5 meV. In such a sum each counts as positive where it favours this order. In the model, parallel spins lie 27 meV per spin above this order, with the structure held.", "In the model this order is stable against every small turn, so no spiral, canting or other order lies lower.", "With the same couplings, quantum spins that all had one S would have mean-field and Curie–Weiss temperatures (S + 1)/S times as large as these classical ones. But the model's moments differ in size, and if the real spins do too, no such factor holds.", "The remaining notes are on the crystal's structure and ground state.", "The lowest calculated mixture of competing phases rests on the fitted energy of W, with which that metal's compounds are usually off by 0.1 eV for each of its atoms, and seldom by over 0.3. Alloys and other metal-rich compounds of W are left out in r²SCAN+U, and one of them might lower the mixture."]}, "run_times": {"this_property": ["r²SCAN+U single point, 11 runs (22 atoms, spin-polarised): from 8 s (32 k-points) to 16 s (36 k-points) on 16 vCPUs (AMD EPYC), summing to 2.0 min.", "r²SCAN+U single point, 3 runs (11 atoms, 72 k-points, spin-polarised): 15 to 21 s each on 4 vCPUs (AMD EPYC), summing to 51 s.", "UppASD, classical Heisenberg Monte Carlo temperature scan with the model's ground state and spin waves (6 spins and 22 couplings per cell, supercells of some thousands of spins): 19 s on 16 vCPUs (AMD EPYC).", "Together these used 41 vCPU-minutes."]}}